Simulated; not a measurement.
{"series": "the reactions of one O vacancy (at O188, a vacancy of O) in a stack of amorphous HfO₂ on amorphous InGaZn₄O₇, by the reagent", "what_changes": "the reagent", "about": "These values are gathered from the members' own records, and the series may have further members that aren't given here. A pair of members is compared in the methods that have both. The methods disagree on it if two put it in opposite orders, each by more than any stated margin, and it's otherwise too close to tell if one is within that margin. Signs are counted likewise. A percentage is null where the mean size is within the margin. Agreement between methods doesn't show that they're right.", "quantities": [{"quantity": "the barrier from the start, in eV", "methods_and_checks": ["Plane-wave PAW DFT, with waves that fade out about a cutoff of 510 eV and end at 561, the one k-point (¼, ¼, ¼) and 0.01 eV of Gaussian smearing. A learned potential proposed each route, and r²SCAN and HSE06 each relaxed its ends and its elastic band, unless a member's note says otherwise. The other hybrids are single points on HSE06's path, and the other functionals on r²SCAN's. Each member has its own lowest route, so the partner atoms can differ, as well as what the series changes. A route has a start and an end. Each is this route's own local minimum, with the reactants or the products side by side, and their lowest form can lie well under it. Against 10 measured activation energies of H₂'s reaction with dangling bonds and of the H's loss, with zero-point terms, HSE06 was 0.35 eV off on average (16% of their size). That missed our marks, but beat predicting no change between like cases. The others' mean misses were: HISS 0.36 eV (17%), r²SCAN 0.39 eV (18%). At the Si and Ge of a channel, its barriers counted from H₂ in the gas were on average 0.33 eV too low (21%), and its energies to free an H atom 0.48 eV too high (18%). Some of the measured barriers count from H₂ dissolved in the oxide, which could move that first error by 0.1 eV (6%) either way. Those are all in Si, SiGe, SiC or SiO₂, and no other material's, passivant's or step's energy was checked."], "members": [{"member": "H that leaves", "note": "The step is H in the O vacancy → the vacancy + H on a nearby anion, in a cell of charge +1. The two paths differ in whether Zn60–O223 and Zn60–O74 change, so some of the functionals' spread may come from that.", "r²SCAN": 2.02}, {"member": "a proton that strips its H", "note": "The step is H in the O vacancy + H on a nearby anion → the vacancy + H₂, in a cell of charge +2.", "HSE06": 1.05, "HISS": 1.13, "r²SCAN": 0.92}]}]}